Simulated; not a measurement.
{"fragment": "C2H5", "formula": "C2H5", "covered_by": "I*, 5 in the cell, or 4.9 a nm²", "face": "Ru(0001)", "about": "Part of a network of reactions for the thermal atomic layer deposition of Ru on itself. The slab was cut from the crystal at rev-vdW-DF2's lattice (a = 2.711, c = 4.276 Å), and is 6.4 Å thick, with its lowest 50% of atoms held. In rev-vdW-DF2's tests of this slab with Cl, CO and an adatom, a finer k-mesh than the energies' moved an energy of adsorption by up to 0.01 eV (0.5%), a wider cell (where the site was the same) by 0.01 eV (0.6%), and more held layers by 0.07 eV (3.3%), where the percentages are of those energies' mean size.", "method": "Plane-wave PAW DFT in our DFT code. rev-vdW-DF2 made the structures and vibrations, from starts that learned potentials proposed, and r²SCAN+rVV10, optB88-vdW and RPBE are single points on those structures. optB88-vdW is close kin to rev-vdW-DF2, so their agreement shows little. RPBE has no dispersion, so it binds large fragments too weakly, to the slab and to each other. A star marks what is adsorbed. Energies are electronic, with no zero-point energy unless they say so. PET-MAD ran with D3 dispersion. The slab is Ru64, with its lowest 32 atoms held, in a cell of 1.02 nm² by 25 Å, with a dipole correction. Its k-mesh is 2×2 shifted for structures and 3×3 shifted for energies, which are extrapolated from a Gaussian smearing of 0.2 eV. Each energy had a search for lower electronic states. rev-vdW-DF2's also tested for a magnet, and the other methods have spin only where it found one. In a bond or a structure the slab's atoms are marked (s) and the layer's (l), and z is from the slab's highest atom under the layer alone. Atoms count as bonded within 1.22 times the sum of their covalent radii plus 0.1 Å, and hollows of different stacking aren't told apart. Wavenumbers are with the slab held still, so by the reduced mass the stretch of a bond to one of its atoms is too low, by up to about half where that atom is much the lighter. The layer is held still too, so the stretch of a heavy atom's bond to one of its light atoms can be several times too low. The layer's copies are spectators, and whatever the equation names is added to them. Every structure has that same count, which stay whole on the slab but are arranged anew, and its energy is taken against the layer alone, as its own search arranged it, which needn't be the lowest way. What is added can squeeze the spectators into the rest of a small cell, which can cost more than on a wide face at this coverage. Only a metal atom that is added, bare or in a complex, may bond to spectators, and not if one of its ligands is their like. Any other bond to one counts as another species, and so as another step. Whether such a layer would form, or last at a process's temperature, isn't tested here.", "the_layer_alone_in_rev-vdW-DF2": {"copies_by_their_bonds": {"I to 3 Ru": 4, "I to 2 Ru": 1}}, "known_errors": ["Against 9 binding energies of H, O and small molecules on Ru, Rh and Ir, derived from measurements, the mean absolute error was 0.33 eV (29% of the mean size) in rev-vdW-DF2, 0.49 (43%) in r²SCAN+rVV10, 0.33 (29%) in optB88-vdW and 0.29 (25%) in RPBE. In rev-vdW-DF2, all of them were too strong. RPBE's error is mostly that of NH₃ and two alkanes, which it binds too weakly or not at all. In rev-vdW-DF2, 7 differences between them of over 0.2 eV (0.61 on average) were 25% off, and 100% had the right sign. So rev-vdW-DF2 missed our pass mark (0.2 eV and 25%, with differences under 50% off and 85% right in sign). Trends between faces are barely tested. No measured case had a halogen, a precursor or a large ligand, or was on Mo or a compound.", "That check is of clean faces. Among spectators only two values were checked, water's binding among O on Ru and CO's barrier to burning among O on Rh (with 0.44 of a layer, against the measured 0.5), and the mean absolute error was 0.18 eV (20% of the mean size) in rev-vdW-DF2, 0.33 (37%) in r²SCAN+rVV10, 0.18 (21%) in optB88-vdW and 0.27 (30%) in RPBE. These are too few for a pass.", "A lower arrangement may exist. A fragment that is no step's reactant has seldom had such a start.", "Of 161 random states and tops on covered faces, a search twice as long from another seed found one lower by over 0.1 eV for 29 (18%), by 1.12 eV at most, and only a higher one for 25. It found one for 1 of the 2 that had none.", "In 14 random cases with no spin in the narrower cells, VASP's r²SCAN+rVV10 gave the saddles' heights over their two ends within 0.008 eV of this program's on average (1.0% of their mean size), and 0.04 eV at worst."], "search": "The learned potential PET-MAD relaxed 72 starts, and then 32 changes to the lowest. Some were set aside, as it bonded to a spectator (25 starts); it broke up (1 start). Another learned potential relaxed the lowest again. DFT relaxed 5 of the proposed structures.", "reaction": "2 CH4(g) → C2H5* + 1.5 H2(g)", "its_energy_eV": {"covered": {"rev-vdW-DF2": 1.43, "r²SCAN+rVV10": 1.5, "optB88-vdW": 1.4, "RPBE": 2.5, "range": "1.10 eV, 64% of their mean size (0.10 eV without RPBE)", "signs": "agree"}, "clean": {"rev-vdW-DF2": 0.74, "r²SCAN+rVV10": 0.72, "optB88-vdW": 0.82, "RPBE": 1.64}}, "rise_from_the_clean_face_eV": {"rev-vdW-DF2": 0.69, "r²SCAN+rVV10": 0.78, "optB88-vdW": 0.57, "RPBE": 0.86, "range": "0.29 eV, 40% of their mean size (0.21 eV without RPBE)", "signs": "agree"}, "in_rev-vdW-DF2": {"bonded": "C to 1 Ru", "bonded_on_the_clean_face": "C to 3 Ru; H to 1 Ru (×2)", "bonds_to_the_slab_Å": {"C1–Ru(s)": [2.19]}, "own_bonds_Å": {"C1–H2": 1.1, "C1–H3": 1.1, "C1–C4": 1.52, "C4–H5": 1.11, "C4–H6": 1.1, "C4–H7": 1.1}, "bader_charge_e": -0.26, "bader_charges_e": {"C1": -0.2, "H2": -0.02, "H3": -0.01, "C4": 0.03, "H5": -0.02, "H6": -0.02, "H7": -0.02}, "work_function_eV": {"the_layer_alone": 4.36, "with_it": 4.36}, "wavenumbers_cm-1": "111 164 187 207 296 357 528 893 919 992 1108 1208 1340 1372 1427 1437 2895 2958 2974 2998 3020", "to_the_nearest_spectators_Å": ["H3–I(l) 2.70", "H6–I(l) 2.79", "H2–I(l) 2.87"], "structure_Å": "C1 0.00 0.00 2.25; H2 -0.46 0.98 2.42; H3 -0.79 -0.75 2.41; C4 1.09 -0.20 3.29; H5 0.63 -0.38 4.27; H6 1.72 0.70 3.39; H7 1.76 -1.05 3.08; Ru(s) 0.16 -0.26 0.08; I(l) -3.38 -1.50 2.35; I(l) 4.25 0.64 2.22; I(l) -2.64 2.85 2.25"}, "run_times": ["a search for a fragment's layers with the learned potential PET-MAD (74 atoms): 681 s on 16 vCPUs (AMD EPYC).", "anneals by molecular dynamics, and relaxations with a learned potential, and not DFT (69 atoms): 105 s on one shared H100.", "relaxations with a learned potential, and not DFT, 2 runs (69 to 76 atoms): 1 to 2 s each on one shared H100.", "rev-vdW-DF2 relaxation of a slab in our DFT code, 9 runs (69 to 76 atoms): 34 to 422 s each on 16 vCPUs (AMD EPYC, Intel Xeon).", "rev-vdW-DF2 single point on a slab in our DFT code, with a search for lower electronic states, 4 runs (69 to 76 atoms): 26 to 603 s each on 16 vCPUs (AMD EPYC, Intel Xeon).", "a search for a fragment's poses with the learned potential PET-MAD (71 atoms): 97 s on 16 vCPUs (AMD EPYC).", "a search for a fragment's poses among spectators with the learned potential PET-MAD (76 atoms): 234 s on 16 vCPUs (AMD EPYC).", "r²SCAN+rVV10 single point on a slab in our DFT code, with a search for lower electronic states, 2 runs (69 to 76 atoms): 163 to 284 s each on 16 vCPUs (AMD EPYC, Intel Xeon).", "optB88-vdW single point on a slab in our DFT code, with a search for lower electronic states, 2 runs (69 to 76 atoms): 58 to 63 s each on 16 vCPUs (AMD EPYC, Intel Xeon).", "RPBE single point on a slab in our DFT code, with a search for lower electronic states, 2 runs (69 to 76 atoms): 62 to 68 s each on 16 vCPUs (AMD EPYC, Intel Xeon).", "rev-vdW-DF2 force constants of an adsorbate by finite differences in our DFT code, 2 runs (76 atoms): 377 to 414 s each on 16 vCPUs (AMD EPYC, Intel Xeon)."]}